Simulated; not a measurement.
{"formula": "CsIn3", "space_group": "I-4m2", "property": "electric field gradients and quadrupole couplings", "method": {"name": "r²SCAN", "program": "dft", "known_error": "In our tests on 74 crystals, 83 quadrupole couplings of various elements lay typically 10% from the measured ones, and within 25% four times in five, though small ones can be far off."}, "notes": ["The gradients are for atoms at rest. Vzz is the tensor's principal value of largest size. A coupling is the size of eQVzz/h, for the isotope's tabulated quadrupole moment Q (Stone, IAEA, INDC(NDS)-0833, 2021). A site's number counts its element's sites in the structure's order.", "Spin–orbit coupling is left out, which can move the gradients at and beside In. In our tests it moved some heavy elements' by next to nothing, and Bi's in Bi₂Se₃ by over half."], "caution": "Some of these results are doubtful; see the notes after them.", "structure": {"cell": {"a": 7.128, "c": 16.921}, "sites": [["Cs", "2a", 0, 0, 0], ["Cs", "4f", 0, 0.5, 0.1271], ["In", "2b", 0, 0, 0.5], ["In", "8i", 0.2068, 0, 0.221], ["In", "8i", 0.3035, 0, 0.3911]], "relaxed_in": "r²SCAN", "starting_structure": "a measured one from the Crystallography Open Database"}, "values": {"sites": {"Cs1": {"Vzz_1e21_V_per_m2": -5.44, "asymmetry": 0.0, "isotope": "133Cs", "quadrupole_coupling_size_MHz": 0.451, "highest_NQR_line_MHz": 0.097}, "Cs2": {"Vzz_1e21_V_per_m2": -5.62, "asymmetry": 0.26, "isotope": "133Cs", "quadrupole_coupling_size_MHz": 0.466, "highest_NQR_line_MHz": 0.099}, "In1": {"Vzz_1e21_V_per_m2": -2.49, "asymmetry": 0.0, "Vzz_axis": "along c", "isotope": "115In", "quadrupole_coupling_size_MHz": 46.4, "highest_NQR_line_MHz": 7.74}, "In2": {"Vzz_1e21_V_per_m2": 6.54, "asymmetry": 0.84, "Vzz_axis": "at right angles to c", "isotope": "115In", "quadrupole_coupling_size_MHz": 122, "highest_NQR_line_MHz": 19.1}, "In3": {"Vzz_1e21_V_per_m2": 14.7, "asymmetry": 0.39, "Vzz_axis": "at right angles to c", "isotope": "115In", "quadrupole_coupling_size_MHz": 274, "highest_NQR_line_MHz": 45.1}}}, "ground_state": {"method": "r²SCAN", "program": "dft", "energy_above_hull_meV_per_atom": 0, "magnetic_order": "none"}, "notes_on_the_results": {"notes": ["By Löwdin's projections, In1's p orbital along the axis of Vzz holds 0.74 electrons, and the two across it 0.73 each on average; In2's p orbital along the axis of Vzz holds 0.61 electrons, and the two across it 0.68 each on average; In3's p orbital along the axis of Vzz holds 0.56 electrons, and the two across it 0.73 each on average. These counts move charge from anions to cations, so they compare only between sites with like neighbours, and to about 0.03 electron. In our tests an imbalance of under 0.2 electron followed the gradient poorly.", "Where the asymmetry is near 1, Vzz's sign and axis say little.", "The remaining notes are on the crystal's structure and ground state.", "In r²SCAN, a gap as narrow as this crystal's is often half the real one, or less."]}, "run_times": {"this_property": ["r²SCAN single point with electric field gradients (12 atoms, 147 k-points): 19 s on 4 vCPUs (AMD EPYC).", "r²SCAN single point (12 atoms, 147 k-points): 28 s on 4 vCPUs (AMD EPYC).", "Together these used 3.1 vCPU-minutes."]}}